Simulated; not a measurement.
{"material": "amorphous Hf₄₂Ti₂₄Si₁₉Al₁₅ oxide", "nominal_atomic_percent": {"Al": 5.13, "Hf": 14.36, "O": 65.81, "Si": 6.5, "Ti": 8.21}, "how_its_cells_were_made": "The learned potential PET-MAD-S 1.6 cooled 6 melts of about 99 atoms (starting temperature 3800 to 4200 K) at 83 to 93 K/ps, with its pressure corrected to DFT's, to 45% of their starting temperature, and then to 300 K in a few ps. VASP, in r²SCAN+rVV10 without spin, then relaxed each glass's atoms and volume at 0 K. Springs kept the hot anions from pairing. So fast a quench leaves more disorder than a real glass has, and the composition may really crystallise or unmix.", "cell": "Number 5 of 6. One cell's values scatter about the glass's.", "atoms_in_the_cell": {"Al": 6, "Hf": 14, "O": 65, "Si": 6, "Ti": 8}, "structure": {"method": "A learned potential's quench, last relaxed in r²SCAN+rVV10 by our DFT code.", "cubic_cell_side_angstrom": 10.493, "positions_angstrom": {"Al": [[8.46, 6.61, 8.8], [5.06, 6.2, 7.87], [7.33, 1.48, 5.25], [6.26, 4.45, 6.01], [0.62, 8.08, 7.01], [1.46, 8.12, 10.2]], "Hf": [[9.77, 4.99, 3.15], [2.85, 7.07, 2.71], [8.94, 7.89, 1.05], [10.44, 2.07, 4.66], [8.9, 9.61, 8.6], [7.04, 3.14, 2.77], [1.87, 10.06, 4.82], [5.75, 7.72, 10.39], [5.91, 4.16, 9.79], [2.02, 1.19, 0.04], [1.73, 5.1, 5.19], [9.77, 4.13, 10.0], [7.03, 1.38, 10.38], [3.44, 3.36, 7.65]], "O": [[8.79, 0.69, 4.74], [1.54, 4.14, 7.29], [0.15, 10.44, 8.04], [0.69, 0.58, 3.67], [8.19, 1.63, 1.7], [2.21, 9.05, 6.72], [3.5, 0.52, 1.22], [1.71, 7.43, 8.6], [6.93, 7.54, 1.54], [5.62, 4.02, 4.4], [10.07, 4.16, 1.43], [7.7, 8.24, 9.68], [2.46, 1.77, 8.55], [9.59, 7.73, 7.93], [4.77, 5.84, 0.15], [0.13, 8.82, 5.4], [10.26, 4.53, 5.21], [9.07, 9.61, 2.2], [4.68, 2.16, 6.55], [4.63, 7.81, 8.61], [1.32, 5.12, 9.57], [5.56, 2.17, 9.08], [1.23, 3.47, 3.54], [3.11, 4.91, 2.14], [0.15, 2.44, 9.36], [7.86, 3.36, 9.82], [5.91, 10.18, 0.48], [9.74, 2.4, 6.65], [3.76, 0.52, 4.79], [3.81, 3.83, 9.67], [0.42, 0.85, 1.11], [1.13, 6.07, 3.45], [7.54, 8.13, 4.4], [3.58, 2.5, 3.06], [4.7, 8.65, 5.36], [7.78, 5.3, 5.75], [7.57, 5.08, 2.81], [5.44, 4.38, 7.67], [8.84, 3.11, 3.78], [10.35, 8.67, 10.38], [9.09, 6.13, 10.39], [5.34, 9.89, 3.07], [2.13, 6.91, 0.8], [7.3, 0.48, 8.44], [3.26, 3.8, 5.49], [3.35, 5.62, 7.87], [5.19, 6.85, 3.46], [6.2, 0.17, 5.77], [8.31, 9.43, 6.64], [2.37, 9.61, 9.76], [4.45, 10.34, 8.02], [6.19, 1.74, 3.92], [1.05, 6.39, 6.63], [3.17, 6.55, 4.83], [6.02, 3.02, 1.04], [2.12, 3.08, 0.9], [2.45, 8.82, 3.37], [9.19, 5.04, 8.1], [4.29, 8.39, 1.21], [9.18, 6.9, 2.75], [7.27, 2.89, 6.33], [1.44, 1.39, 5.97], [5.47, 6.29, 6.14], [6.63, 6.13, 8.95], [8.76, 0.27, 10.33]], "Si": [[2.44, 3.42, 2.44], [5.09, 10.08, 4.67], [9.37, 0.47, 1.37], [4.69, 7.09, 4.99], [4.68, 9.96, 1.57], [1.71, 5.74, 8.05]], "Ti": [[8.93, 4.16, 6.51], [3.24, 9.05, 8.22], [8.86, 9.31, 5.02], [0.63, 1.67, 7.72], [2.93, 5.04, 0.23], [4.42, 2.57, 4.65], [5.72, 1.0, 7.62], [7.13, 6.84, 3.22]]}}, "density": {"method": "The volume that VASP's r²SCAN+rVV10 gave after the learned potential's quench.", "known_error": "It was 4% from the measured density (root mean square) in 45 oxide glasses and dense films.", "g_per_cm3": 6.11}, "thermal_conductivity": {"method": "Calculated by the harmonic theory of Allen and Feldman, in r²SCAN+rVV10 without spin, by our plane-wave PAW DFT code. That relaxed the cell's atoms again at its volume, to 0.003 eV/Å, and found its force constants by perturbation theory, at 500 eV and Γ. They were interpolated to 4×4×4 wavevectors, with the long-ranged forces of the Born charges. A mode's diffusivity sums its couplings to the others by the heat flux, and we gave that sum's delta function a Gaussian's standard deviation of 1.3 meV, which is four spacings of the lower half of the modes. The modes have Bose–Einstein statistics, and the structure is frozen at every temperature. Anharmonicity, the long free paths of sound waves, any electrons' heat and a film's interfaces are left out.", "known_error": "It usually reads low, and it failed its check on films. For about 55 bulk oxide glasses at room temperature, it gave a median 0.8 of the measured value, and 0.65 to 1.1 for eight in ten. About a quarter of those were measured as diffusivities, which we multiplied by our own heat capacities. For 19 oxide and nitride films the median was 0.8 too, but that range was 0.5 to 1.6, and it predicted the changes between one laboratory's films no better than assuming none. In–Zn and In–Ga–Zn oxides read 0.45 to 0.75, and no oxide of Hf or Zr could be checked. Other temperatures are nearly unchecked, and the cold values can be much lower still, as Si₃N₄'s was at 100 K.", "at_300_k_w_per_m_k": 0.846, "along_x_y_and_z_at_300_k_w_per_m_k": [0.837, 0.882, 0.818], "by_temperature_w_per_m_k": {"100 K": 0.368, "150 K": 0.539, "200 K": 0.671, "250 K": 0.771, "300 K": 0.846, "400 K": 0.944, "500 K": 1.0, "600 K": 1.04}}, "dielectric_response": {"method": "Perturbation theory in r²SCAN+rVV10 by our DFT code, on a shifted 2×2×2 mesh, with the ions' part from the harmonic modes at Γ. One soft mode can dominate that part in a cell.", "known_error": "These weren't themselves checked against measurements. In 356 oxide cells both constants were a median 2% above those of a method in VASP, whose static constant erred by about 25% against measured oxides. That one was 1.6 to 1.8 times too high for five of nine films with much La or Zr, and only 0.4 to 0.6 of the four highest measured constants, those of Nb₂O₅, SrTa₂O₆, LaLuO₃ and a bismuth borate.", "electronic_dielectric_constant": 4.05, "static_dielectric_constant": 16.3, "mean_born_charges_e": {"Al": 2.98, "Hf": 5.05, "O": -2.29, "Si": 3.65, "Ti": 4.78}}, "run_times": ["r²SCAN+rVV10 relaxation, perturbation theory with a field and Allen–Feldman sums in our DFT code (99 atoms): 646 s on 16 vCPUs (AMD EPYC)."]}